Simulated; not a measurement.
{"series": "Crystals in P4/mmm with 1 Pt and 1 X in the primitive cell: Hall coefficients", "what_changes": "the element X, and at times its site or the structure's type", "about": "These values are gathered from the members' own records, and the series may have further members that aren't given here. A pair of members is compared in the methods that have both. The methods disagree on it if two put it in opposite orders, each by more than any stated margin, and it's otherwise too close to tell if one is within that margin. Signs are counted likewise. A percentage is null where the mean size is within the margin. Agreement between methods doesn't show that they're right.", "quantities": [{"quantity": "the mean weak-field Hall coefficient at 295 K, for equal mean free paths, in 1e-10 m³/C", "methods_and_checks": ["Plane-wave PAW DFT, on perfect crystals at zero pressure, some of which may really be disordered, or stable only at another pressure or temperature. The main method is r²SCAN. Every method takes the main one's 0 K lattice. The transport is semiclassical, and the scattering isn't calculated: all states are assumed to have equal paths. The mean is a third of the Hall tensor's trace, and is negative for electrons. Our Hall coefficients missed their lab check, which was fixed beforehand for equal paths. In 15 nonmagnetic compounds at room temperature, two of them silicides and none an aluminide, the main method's differed from the measured ones by a median 59%, with one sign wrong, and 5 of 14 elements' signs were wrong too. For equal times the compounds' differed by 57%, with no sign wrong. With the phonons' own scattering they differed by 39%, with no sign wrong, in the 14 that gave a value. Most of the measurements are of films or were read off figures, and three doubtful ones were left out. Other studies of three of our worst misses, which we looked for only afterwards, differ from those used by up to tenfold and lie nearer to ours, so these figures may overstate our errors up to twofold."], "members": [{"member": "PtZn (P4/mmm)", "r²SCAN": 1.17, "PBEsol": 1.17, "LAK": 1.14, "HSE06": 1.28, "r²SCAN with spin–orbit coupling": 1.13}, {"member": "PtCd (P4/mmm)", "note": "The mean Hall coefficient's sign depends on the scattering: r²SCAN's for equal paths is the opposite of that for the phonons' own scattering in RPBE, and so may be wrong.", "r²SCAN": 0.978, "PBEsol": 1.07, "LAK": 0.9, "HSE06": 0.609, "r²SCAN with spin–orbit coupling": 0.941}, {"member": "PtHg (P4/mmm)", "note": "The mean Hall coefficient's sign depends on the scattering: r²SCAN's for equal paths is the opposite of that for the phonons' own scattering in r²SCAN, PBEsol and RPBE, and so may be wrong. In r²SCAN its bands' parts of the mean Hall coefficient for equal paths nearly cancel, so unequal scattering could change even its sign.", "r²SCAN": 0.574, "PBEsol": 0.873, "LAK": 0.326, "HSE06": 0.35, "r²SCAN with spin–orbit coupling": 0.423}], "agreement": {"margin": 0.05, "all methods": {"on_each_member's_sign": {"agree": 3, "disagree": 0}, "on_each_pair's_order": {"agree": 3, "disagree": 0}}, "PBEsol against r²SCAN": {"on_each_member's_sign": {"agree": 3, "disagree": 0}, "on_each_pair's_order": {"agree": 3, "disagree": 0}, "mean_difference": 0.13, "mean_absolute_difference_as_percent_of_the_mean_size": 14.4, "mean_absolute_difference_in_changes_between_members_as_percent_of_their_mean_size": 50.2}, "LAK against r²SCAN": {"on_each_member's_sign": {"agree": 3, "disagree": 0}, "on_each_pair's_order": {"agree": 3, "disagree": 0}, "mean_difference": -0.119, "mean_absolute_difference_as_percent_of_the_mean_size": 13.1, "mean_absolute_difference_in_changes_between_members_as_percent_of_their_mean_size": 36.6}, "HSE06 against r²SCAN": {"on_each_member's_sign": {"agree": 3, "disagree": 0}, "on_each_pair's_order": {"agree": 3, "disagree": 0}, "mean_difference": -0.161, "mean_absolute_difference_as_percent_of_the_mean_size": 25.8, "mean_absolute_difference_in_changes_between_members_as_percent_of_their_mean_size": 80.4}, "r²SCAN with spin–orbit coupling against r²SCAN": {"on_each_member's_sign": {"agree": 3, "disagree": 0}, "on_each_pair's_order": {"agree": 3, "disagree": 0}, "mean_difference": -0.076, "mean_absolute_difference_as_percent_of_the_mean_size": 8.4, "mean_absolute_difference_in_changes_between_members_as_percent_of_their_mean_size": 19.1}}}, {"quantity": "the mean weak-field Hall coefficient at 295 K, for equal relaxation times, in 1e-10 m³/C", "methods_and_checks": ["Plane-wave PAW DFT, on perfect crystals at zero pressure, some of which may really be disordered, or stable only at another pressure or temperature. The main method is r²SCAN. Every method takes the main one's 0 K lattice. The transport is semiclassical, and the scattering isn't calculated: all states are assumed to have equal times. The mean is a third of the Hall tensor's trace, and is negative for electrons. Our Hall coefficients missed their lab check, which was fixed beforehand for equal paths. In 15 nonmagnetic compounds at room temperature, two of them silicides and none an aluminide, the main method's differed from the measured ones by a median 59%, with one sign wrong, and 5 of 14 elements' signs were wrong too. For equal times the compounds' differed by 57%, with no sign wrong. With the phonons' own scattering they differed by 39%, with no sign wrong, in the 14 that gave a value. Most of the measurements are of films or were read off figures, and three doubtful ones were left out. Other studies of three of our worst misses, which we looked for only afterwards, differ from those used by up to tenfold and lie nearer to ours, so these figures may overstate our errors up to twofold."], "members": [{"member": "PtZn (P4/mmm)", "r²SCAN": 0.419, "PBEsol": 0.448, "LAK": 0.409, "HSE06": 0.396, "r²SCAN with spin–orbit coupling": 0.448}, {"member": "PtCd (P4/mmm)", "note": "The mean Hall coefficient's sign depends on the scattering: r²SCAN's for equal paths is the opposite of that for the phonons' own scattering in RPBE, and so may be wrong.", "r²SCAN": 0.088, "PBEsol": 0.195, "LAK": 0.002, "HSE06": 0.009, "r²SCAN with spin–orbit coupling": 0.189}, {"member": "PtHg (P4/mmm)", "note": "The mean Hall coefficient's sign depends on the scattering: r²SCAN's for equal paths is the opposite of that for the phonons' own scattering in r²SCAN, PBEsol and RPBE, and so may be wrong. In r²SCAN its bands' parts of the mean Hall coefficient for equal paths nearly cancel, so unequal scattering could change even its sign.", "r²SCAN": 0.126, "PBEsol": 0.199, "LAK": 0.047, "HSE06": 0.121, "r²SCAN with spin–orbit coupling": 0.381}], "agreement": {"margin": 0.05, "all methods": {"on_each_member's_sign": {"agree": 1, "disagree": 0, "too_close_to_tell": 2}, "on_each_pair's_order": {"agree": 2, "disagree": 0, "too_close_to_tell": 1}}, "PBEsol against r²SCAN": {"on_each_member's_sign": {"agree": 3, "disagree": 0}, "on_each_pair's_order": {"agree": 2, "disagree": 0, "too_close_to_tell": 1}, "mean_difference": 0.0697, "mean_absolute_difference_as_percent_of_the_mean_size": 33.0, "mean_absolute_difference_in_changes_between_members_as_percent_of_their_mean_size": 23.6}, "LAK against r²SCAN": {"on_each_member's_sign": {"agree": 1, "disagree": 0, "too_close_to_tell": 2}, "on_each_pair's_order": {"agree": 2, "disagree": 0, "too_close_to_tell": 1}, "mean_difference": -0.0583, "mean_absolute_difference_as_percent_of_the_mean_size": 27.6, "mean_absolute_difference_in_changes_between_members_as_percent_of_their_mean_size": 23.0}, "HSE06 against r²SCAN": {"on_each_member's_sign": {"agree": 2, "disagree": 0, "too_close_to_tell": 1}, "on_each_pair's_order": {"agree": 2, "disagree": 0, "too_close_to_tell": 1}, "mean_difference": -0.0357, "mean_absolute_difference_as_percent_of_the_mean_size": 16.9, "mean_absolute_difference_in_changes_between_members_as_percent_of_their_mean_size": 22.4}, "r²SCAN with spin–orbit coupling against r²SCAN": {"on_each_member's_sign": {"agree": 3, "disagree": 0}, "on_each_pair's_order": {"agree": 2, "disagree": 0, "too_close_to_tell": 1}, "mean_difference": 0.128, "mean_absolute_difference_as_percent_of_the_mean_size": 60.8, "mean_absolute_difference_in_changes_between_members_as_percent_of_their_mean_size": 68.3}}}, {"quantity": "the mean weak-field Hall coefficient at 295 K, for the phonons' own scattering, in 1e-10 m³/C", "methods_and_checks": ["Plane-wave PAW DFT, on perfect crystals at zero pressure, some of which may really be disordered, or stable only at another pressure or temperature. The main method is r²SCAN. The linearised Boltzmann equation was solved at 295 K, at each functional's own 0 K lattice and without spin–orbit coupling, with harmonic phonons and their couplings from density-functional perturbation theory. It leaves out thermal expansion, anharmonicity, defects and all other scattering. The mean is a third of the Hall tensor's trace, and is negative for electrons. Our Hall coefficients missed their lab check, which was fixed beforehand for equal paths. In 15 nonmagnetic compounds at room temperature, two of them silicides and none an aluminide, the main method's differed from the measured ones by a median 59%, with one sign wrong, and 5 of 14 elements' signs were wrong too. For equal times the compounds' differed by 57%, with no sign wrong. With the phonons' own scattering they differed by 39%, with no sign wrong, in the 14 that gave a value. Most of the measurements are of films or were read off figures, and three doubtful ones were left out. Other studies of three of our worst misses, which we looked for only afterwards, differ from those used by up to tenfold and lie nearer to ours, so these figures may overstate our errors up to twofold."], "members": [{"member": "PtZn (P4/mmm)", "r²SCAN": 0.669, "PBEsol": 0.71, "RPBE": 0.603}, {"member": "PtCd (P4/mmm)", "note": "With the phonons' scattering, the methods disagree on the mean Hall coefficient's sign.", "r²SCAN": 0.061, "PBEsol": 0.178, "RPBE": -0.09}, {"member": "PtHg (P4/mmm)", "r²SCAN": -0.26, "PBEsol": -0.1, "RPBE": -0.362}], "agreement": {"margin": 0.05, "all methods": {"on_each_member's_sign": {"agree": 2, "disagree": 1}, "on_each_pair's_order": {"agree": 3, "disagree": 0}}, "PBEsol against r²SCAN": {"on_each_member's_sign": {"agree": 3, "disagree": 0}, "on_each_pair's_order": {"agree": 3, "disagree": 0}, "mean_difference": 0.106, "mean_absolute_difference_as_percent_of_the_mean_size": 32.1, "mean_absolute_difference_in_changes_between_members_as_percent_of_their_mean_size": 12.8}, "RPBE against r²SCAN": {"on_each_member's_sign": {"agree": 2, "disagree": 1}, "on_each_pair's_order": {"agree": 3, "disagree": 0}, "mean_difference": -0.106, "mean_absolute_difference_as_percent_of_the_mean_size": 32.2, "mean_absolute_difference_in_changes_between_members_as_percent_of_their_mean_size": 9.1}}}, {"quantity": "the transverse magnetoresistance at 295 K, in 10 T and for a path of 10 nm, in %", "methods_and_checks": ["Plane-wave PAW DFT, on perfect crystals at zero pressure, some of which may really be disordered, or stable only at another pressure or temperature. The main method is r²SCAN. Every method takes the main one's 0 K lattice. The transport is semiclassical, and the scattering isn't calculated: all states are assumed to have equal paths. It's a mean over three axes at right angles, and has no lab check."], "members": [{"member": "PtZn (P4/mmm)", "r²SCAN": 0.37, "PBEsol": 0.36, "LAK": 0.35, "HSE06": 0.39, "r²SCAN with spin–orbit coupling": 0.32}, {"member": "PtCd (P4/mmm)", "r²SCAN": 0.46, "PBEsol": 0.46, "LAK": 0.46, "HSE06": 0.44, "r²SCAN with spin–orbit coupling": 0.41}, {"member": "PtHg (P4/mmm)", "r²SCAN": 0.45, "PBEsol": 0.49, "LAK": 0.41, "HSE06": 0.41, "r²SCAN with spin–orbit coupling": 0.3}], "agreement": {"margin": 0.01, "all methods": {"on_each_member's_sign": {"agree": 3, "disagree": 0}, "on_each_pair's_order": {"agree": 1, "disagree": 2}}, "PBEsol against r²SCAN": {"on_each_member's_sign": {"agree": 3, "disagree": 0}, "on_each_pair's_order": {"agree": 2, "disagree": 0, "too_close_to_tell": 1}, "mean_difference": 0.01, "mean_absolute_difference_as_percent_of_the_mean_size": 3.9, "mean_absolute_difference_in_changes_between_members_as_percent_of_their_mean_size": 55.6}, "LAK against r²SCAN": {"on_each_member's_sign": {"agree": 3, "disagree": 0}, "on_each_pair's_order": {"agree": 2, "disagree": 0, "too_close_to_tell": 1}, "mean_difference": -0.02, "mean_absolute_difference_as_percent_of_the_mean_size": 4.7, "mean_absolute_difference_in_changes_between_members_as_percent_of_their_mean_size": 44.4}, "HSE06 against r²SCAN": {"on_each_member's_sign": {"agree": 3, "disagree": 0}, "on_each_pair's_order": {"agree": 2, "disagree": 0, "too_close_to_tell": 1}, "mean_difference": -0.0133, "mean_absolute_difference_as_percent_of_the_mean_size": 6.3, "mean_absolute_difference_in_changes_between_members_as_percent_of_their_mean_size": 66.7}, "r²SCAN with spin–orbit coupling against r²SCAN": {"on_each_member's_sign": {"agree": 3, "disagree": 0}, "on_each_pair's_order": {"agree": 1, "disagree": 1, "too_close_to_tell": 1}, "mean_difference": -0.0833, "mean_absolute_difference_as_percent_of_the_mean_size": 19.5, "mean_absolute_difference_in_changes_between_members_as_percent_of_their_mean_size": 111.1}}}]}